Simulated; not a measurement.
{"material": "Mo₃Ga on c-BN(001)", "family": "contacts to nitride semiconductors", "design": {"semiconductor": "c-BN", "face": "(001)", "contact": "Mo3Ga"}, "name": "Mo₃Ga on c-BN(001)", "semiconductor": "c-BN", "semiconductor_face": "(001)", "contact": "Mo3Ga", "contact_structure": "relaxed from COD 4003990", "contact_space_group": "Pm-3n", "spin": "none, so any magnetic order is left out", "terminating_element": null, "segregated_element": null, "method": "Periodic cells of alternating semiconductor and contact, each with two interfaces and its own orientation of the contact, which takes the strain. The learned potential PET-MAD chose each cell's endings and arrangement. Our DFT code then relaxed all but the semiconductor's middle in r²SCAN (PAW, 480 eV). A barrier joins r²SCAN's Fermi level to the bulk's HSE06 band edges through the electrostatic potential in that middle, with spin–orbit coupling in the valence edge. It and the interface energy are means of the cell's two interfaces. The interface energy is against the bulk semiconductor and the strained contact, whose strain energy is the learned potential's, at the chemical potentials given, which are in the middle of any range that is left free, and against the pure element for any added atoms. That with no reservoir has each cell at the potentials that favour it least, of those that the two crystals allow. A relaxation has settled once its forces are under 0.12 eV/Å and the next step promises under 0.03 eV, or once they are under 0.35 eV/Å and two steps have gained under 0.03 eV.", "check_against_measurements": {"summary": "This method failed its comparison with measurements on such contacts. Against published electron barriers of 13 contacts on GaN and AlN, it was 1.16 eV off (root mean square), though studies of n-type and p-type layers differ by more than that among themselves. Within one study, the difference between two contacts was 1.00 eV off, which is worse than the 0.42 eV of predicting none. AlGaN₂, BN, most compounds and interface energies are unchecked. That comparison came before the search was made to favour stoichiometric faces, and a rerun of most of its cases was still worse than predicting none. The calculated gaps of GaN and AlN are 3.15 and 5.61 eV, against a measured 3.43 (Liu et al., MRS Proceedings) and 6.02 (Physical Review B 82, 075208, 2010). So these values are this method's, and aren't known to be a real contact's.", "properties": {}}, "notes": ["with one cell, the barrier is that of the arrangement found, and another search could give a different one", "every interface is clean and at 0 K; the search lets the outer 3 to 4 Å of each crystal mix, which for a reactive metal can take up most or all of the contact, as that may be only 11 Å thick", "the search is short and can miss the lowest arrangement, and the barriers have no image lowering or band bending", "the k-mesh is shifted to leave out the zone's centre, so states at a band's very edge aren't sampled; a negative barrier means that the Fermi level lies in the band, and its size is rough", "VASP supplied the band edges' small steps from the k-mesh to the true extrema, and the spin–orbit shift", "in choosing the cells, any more or less N than a stoichiometric face has was priced at whichever end of the semiconductor's range of chemical potentials favours it least"], "electron_barrier_eV": 3.83, "hole_barrier_eV": 1.95, "hse06_band_gap_eV": 5.78, "interface_energy_J_per_m2": 4.25, "interface_energy_with_no_reservoir_J_per_m2": 4.4, "values_are": "means over the cells", "cells_without_a_result": 0, "barrier_standard_error_eV": 0.27, "barrier_standard_error_is": "from the 0.27 eV by which such a contact's cells usually scatter", "chemical_potentials_against_the_elements_eV": {"B": -1.32, "N": -1.32, "Mo": -0.13, "Ga": -0.38}, "cells": [{"contact_face": "(100)", "contact_strains_percent": [3.5, 3.5], "area_angstrom2": 26.1, "formula": "B38Ga8Mo20N38", "electron_barrier_eV": 3.83, "hole_barrier_eV": 1.95, "interface_energy_J_per_m2": 4.25, "rough_electron_barriers_at_the_semiconductors_upper_and_lower_faces_from_the_field_in_its_middle_eV": [3.59, 4.08], "k_mesh": [6, 6, 1], "largest_force_eV_per_angstrom": 0.269, "relaxation_settled": true, "thickest_mixed_layer_angstrom": 0.0, "contact_atoms": 28, "contact_atoms_over_3.6_angstrom_from_the_semiconductors": 19, "structure_from_the_learned_potential": {"lattice_angstrom": [[5.11, 0.0, 0.0], [0.0, 5.11, 0.0], [0.498, 0.043, 34.436]], "species": ["Mo", "Mo", "Ga", "Mo", "Ga", "Mo", "Mo", "B", "B", "N", "N", "N", "N", "B", "B", "B", "B", "N", "N", "N", "N", "B", "B", "B", "B", "N", "N", "N", "N", "B", "B", "B", "B", "N", "N", "N", "N", "B", "B", "B", "B", "N", "N", "N", "N", "B", "B", "B", "B", "N", "N", "N", "N", "B", "B", "B", "B", "N", "N", "N", "N", "B", "B", "B", "B", "N", "N", "N", "N", "B", "B", "B", "B", "N", "N", "N", "N", "B", "B", "B", "B", "N", "N", "Ga", "Mo", "Ga", "Mo", "Mo", "Ga", "Mo", "Mo", "Mo", "Mo", "Mo", "Ga", "Mo", "Mo", "Mo", "Ga", "Mo", "Mo", "Mo", "Ga", "Mo"], "cartesian_positions_angstrom": [[3.833, 3.778, -10.763], [3.83, 1.334, -10.759], [1.277, 2.555, -10.551], [1.276, 5.112, -9.133], [3.831, 5.107, -8.61], [0.075, 2.555, -8.085], [2.481, 2.556, -8.087], [2.288, 5.11, -7.082], [0.26, -0.001, -7.082], [0.012, 3.851, -6.308], [2.542, 1.26, -6.309], [0.013, 1.26, -6.309], [2.54, 3.851, -6.309], [3.832, 3.826, -5.44], [3.833, 1.284, -5.441], [1.278, 3.804, -5.406], [1.278, 1.306, -5.406], [3.832, 2.554, -4.519], [3.832, 0.0, -4.513], [1.278, 0.0, -4.504], [1.277, 2.555, -4.495], [2.561, 2.555, -3.609], [2.558, 0.0, -3.613], [5.105, 2.555, -3.609], [5.109, 0.0, -3.613], [2.555, 3.832, -2.71], [2.555, 1.278, -2.71], [5.11, 3.832, -2.71], [5.11, 1.278, -2.71], [3.832, 1.278, -1.807], [3.832, 3.832, -1.807], [1.278, 1.278, -1.807], [1.278, 3.832, -1.807], [3.832, 2.555, -0.903], [3.832, 5.11, -0.903], [1.278, 2.555, -0.903], [1.278, 5.11, -0.903], [0.0, 0.0, 0.0], [0.0, 2.555, 0.0], [2.555, 0.0, 0.0], [2.555, 2.555, 0.0], [0.0, 1.278, 0.903], [0.0, 3.832, 0.903], [2.555, 1.278, 0.903], [2.555, 3.832, 0.903], [1.278, 3.832, 1.807], [1.278, 1.278, 1.807], [3.832, 3.832, 1.807], [3.832, 1.278, 1.807], [1.278, 5.11, 2.71], [1.278, 2.555, 2.71], [3.832, 5.11, 2.71], [3.832, 2.555, 2.71], [2.557, 2.555, 3.609], [2.556, -0.001, 3.607], [-0.0, 2.553, 3.611], [0.001, -0.0, 3.607], [2.556, 3.835, 4.509], [5.109, 1.271, 4.512], [2.557, 1.274, 4.508], [5.11, 3.836, 4.51], [1.28, 3.833, 5.407], [1.28, 1.273, 5.407], [3.832, 3.838, 5.41], [3.832, 1.269, 5.41], [3.832, 2.553, 6.294], [1.278, 2.553, 6.3], [1.286, 5.108, 6.318], [3.832, 5.108, 6.334], [2.567, 2.553, 7.184], [5.097, 2.552, 7.182], [0.022, -0.002, 7.224], [2.544, 5.107, 7.241], [0.007, 3.823, 8.105], [0.004, 1.283, 8.107], [2.554, 3.794, 8.125], [2.552, 1.31, 8.124], [1.257, 3.515, 8.96], [1.253, 1.588, 8.96], [3.86, 3.821, 9.064], [3.854, 1.285, 9.065], [3.739, 5.108, 9.863], [3.991, 2.555, 9.932], [1.768, 5.096, 10.407], [0.773, 2.54, 11.119], [4.477, 0.027, 11.697], [3.276, 2.587, 11.866], [1.843, 0.057, 12.92], [1.641, 2.606, 14.016], [4.263, 1.336, 14.076], [4.258, 3.855, 14.081], [1.774, 0.049, 15.299], [0.492, 2.6, 16.519], [3.046, 2.6, 16.482], [4.328, 0.046, 16.508], [1.77, 0.044, 17.756], [4.33, 3.86, 18.933], [4.33, 1.338, 18.934], [1.781, 2.599, 18.935], [1.77, 0.044, 20.194], [0.502, 2.599, 21.372], [3.038, 2.599, 21.372], [4.326, 0.045, 21.337], [1.774, 0.044, 22.631]]}, "structure_relaxed_in_r2scan": {"lattice_angstrom": [[5.11, 0.0, 0.0], [0.0, 5.11, 0.0], [0.465, 0.015, 34.425]], "species": ["Mo", "Mo", "Ga", "Mo", "Ga", "Mo", "Mo", "B", "B", "N", "N", "N", "N", "B", "B", "B", "B", "N", "N", "N", "N", "B", "B", "B", "B", "N", "N", "N", "N", "B", "B", "B", "B", "N", "N", "N", "N", "B", "B", "B", "B", "N", "N", "N", "N", "B", "B", "B", "B", "N", "N", "N", "N", "B", "B", "B", "B", "N", "N", "N", "N", "B", "B", "B", "B", "N", "N", "N", "N", "B", "B", "B", "B", "N", "N", "N", "N", "B", "B", "B", "B", "N", "N", "Ga", "Mo", "Ga", "Mo", "Mo", "Ga", "Mo", "Mo", "Mo", "Mo", "Mo", "Ga", "Mo", "Mo", "Mo", "Ga", "Mo", "Mo", "Mo", "Ga", "Mo"], "cartesian_positions_angstrom": [[3.834, 3.779, -10.771], [3.834, 1.332, -10.771], [1.278, 2.556, -10.608], [1.28, 5.11, -9.122], [3.835, 5.11, -8.638], [0.101, 2.556, -8.08], [2.463, 2.555, -8.079], [2.305, 5.11, -7.068], [0.256, 0.0, -7.068], [0.017, 3.855, -6.315], [2.544, 1.256, -6.315], [0.018, 1.256, -6.315], [2.545, 3.855, -6.315], [3.836, 3.828, -5.441], [3.836, 1.282, -5.443], [1.281, 3.802, -5.405], [1.281, 1.309, -5.404], [3.834, 2.554, -4.529], [3.834, 0.001, -4.52], [1.279, 0.0, -4.503], [1.279, 2.556, -4.5], [2.562, 2.555, -3.612], [2.558, 0.0, -3.615], [5.107, 2.555, -3.612], [5.11, -0.0, -3.614], [2.555, 3.832, -2.71], [2.555, 1.278, -2.71], [5.11, 3.832, -2.71], [5.11, 1.278, -2.71], [3.832, 1.278, -1.807], [3.832, 3.832, -1.807], [1.278, 1.278, -1.807], [1.278, 3.832, -1.807], [3.832, 2.555, -0.903], [3.832, 5.11, -0.903], [1.278, 2.555, -0.903], [1.278, 5.11, -0.903], [0.0, 0.0, 0.0], [0.0, 2.555, 0.0], [2.555, 0.0, 0.0], [2.555, 2.555, 0.0], [0.0, 1.278, 0.903], [0.0, 3.832, 0.903], [2.555, 1.278, 0.903], [2.555, 3.832, 0.903], [1.278, 3.832, 1.807], [1.278, 1.278, 1.807], [3.832, 3.832, 1.807], [3.832, 1.278, 1.807], [1.278, 5.11, 2.71], [1.278, 2.555, 2.71], [3.832, 5.11, 2.71], [3.832, 2.555, 2.71], [2.556, 2.553, 3.612], [2.554, 0.002, 3.61], [-0.001, 2.554, 3.61], [0.0, 0.004, 3.608], [2.553, 3.835, 4.514], [5.109, 1.275, 4.516], [2.551, 1.275, 4.52], [5.107, 3.838, 4.51], [1.274, 3.838, 5.411], [1.274, 1.276, 5.419], [3.832, 3.836, 5.414], [3.831, 1.272, 5.416], [3.827, 2.555, 6.305], [1.28, 2.56, 6.306], [1.285, 5.109, 6.327], [3.832, 5.109, 6.338], [2.563, 2.558, 7.203], [5.096, 2.557, 7.193], [0.019, 0.002, 7.234], [2.545, 5.11, 7.248], [0.003, 3.826, 8.12], [0.002, 1.289, 8.121], [2.549, 3.802, 8.14], [2.549, 1.311, 8.136], [1.256, 3.577, 8.968], [1.257, 1.535, 8.968], [3.854, 3.825, 9.073], [3.851, 1.288, 9.073], [3.742, 5.111, 9.891], [3.962, 2.556, 9.933], [1.773, 5.11, 10.428], [0.77, 2.553, 11.187], [4.518, 0.008, 11.691], [3.144, 2.568, 11.765], [1.901, 0.012, 12.91], [1.651, 2.568, 14.042], [4.252, 1.31, 14.064], [4.253, 3.83, 14.07], [1.738, 0.014, 15.317], [0.473, 2.57, 16.498], [3.047, 2.57, 16.456], [4.295, 0.016, 16.501], [1.743, 0.015, 17.728], [4.309, 3.832, 18.921], [4.309, 1.309, 18.921], [1.763, 2.57, 18.907], [1.743, 0.016, 20.176], [0.475, 2.57, 21.336], [3.02, 2.57, 21.343], [4.302, 0.016, 21.306], [1.75, 0.016, 22.6]]}}], "notes_on_the_results": {"notes": ["the search could add or remove atoms at the chemical potentials given, as if from a reservoir, and the interface energy includes what that gained; had the two crystals been their only source, with pure elements left over, the same cells would give 4.40 J/m², or less if those elements reacted in turn"]}, "run_times": ["structure search with the learned potential PET-MAD (104 atoms): 524 s on 16 vCPUs (AMD EPYC).", "r²SCAN relaxation in our DFT code (104 atoms): 340 s on 16 vCPUs (AMD EPYC).", "r²SCAN single point in our DFT code (104 atoms): 438 s on 16 vCPUs (Intel Xeon)."]}